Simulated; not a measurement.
{"formula": "TlMnCrCl6", "space_group": "P312", "property": "relaxed structure and formation energy", "method": {"name": "r²SCAN+U+rVV10 (U = 1.7 eV on Mn and 1 eV on Cr)", "program": "our DFT code", "known_error": "On oxides and halides with a U in our tests, it missed measured formation enthalpies by 0.03 eV per atom and volumes by 2% on average. Its competing phases and elements may have used any of our builds. Put on one zero, their energies agreed within 0.13 meV per atom in nine of ten, but about one magnetic run in fifty ended in another state."}, "notes": ["A learned potential took the relaxation's first steps, and DFT finished it. No distortion of lower symmetry was looked for, except any that an order of spins or orbitals brings, so the crystal may be unstable against one.", "The values with spin–orbit coupling rest on a further run, with no atom moved and the spins started along c. All the others leave it out. In our tests on six compounds, our DFT code and VASP differed by 0.01 eV per atom on average in the coupling's effect on the formation energy.", "The hull is built from a list of measured and predicted phases of these elements, in the same method. Most of those were relaxed by a learned potential and then loosely by DFT, which in a few left the potential's cell as it was.", "The energies of the metals with a U, and of O₂, F₂ and Cl₂, each have a shift that is fitted to measured formation enthalpies.", "The formation energy is relative to hcp Tl, Mn's fitted energy, Cr's fitted energy and Cl₂'s fitted energy.", "Our list of phases has no other structure of this formula, so none was compared.", "In our tests on five chlorides and bromides, the gap in r²SCAN with a U was up to 1.5 eV too narrow.", "r²SCAN+U+rVV10 can choose the wrong magnetic order, or give one to a crystal that really has none."], "caution": "Some of these results are doubtful; see the notes after them.", "values": {"formation_energy_eV_per_atom": -1.423, "energy_above_hull_meV_per_atom": 35, "band_gap_eV": 1.81, "gap_is_direct": false, "least_direct_gap_eV": 1.86, "density_g_per_cm3": 3.58, "volume_Å3_per_atom": 26.99, "magnetic_order": "ferromagnetic", "kind_of_order_is_decided_in_this_method": false, "net_moment_μB_per_formula_unit": 8.0, "formation_energy_with_spin_orbit_eV_per_atom": -1.402, "band_gap_with_spin_orbit_eV": 1.77, "dimensions_of_bonding": 3, "is_polar": false, "nearest_neighbours_Å": {"Cr–Cl": 2.36, "Mn–Cl": 2.53, "Tl–Cl": 3.14}, "neighbours": {"Tl": "6 Cl at 3.14 Å [TlCl₆ octahedron, angles 80 to 102°]", "Mn": "6 Cl at 2.53 Å [MnCl₆ octahedron, angles 79 to 95°]", "Cr": "6 Cl at 2.36 Å [CrCl₆ octahedron, angles 86 to 95°]", "Cl": "1 Cr at 2.36 Å, 1 Mn at 2.53 Å (Cr–Cl–Mn 97°) and 1 Tl at 3.14 Å"}, "shortest_distances_of_other_pairs_Å": {"Mn–Cr": 3.67}, "lowest_mixture_of_other_formulas": [{"formula": "Tl3Cr2Cl9", "space_group": "P6_3/mmc", "share_of_atoms": 0.518, "formation_energy_eV_per_atom": -1.353, "structure_is_from": "Alexandria"}, {"formula": "MnCl2", "space_group": "R-3m", "share_of_atoms": 0.333, "formation_energy_eV_per_atom": -1.635, "structure_is_from": "the Materials Project"}, {"formula": "CrCl3", "space_group": "R-3", "share_of_atoms": 0.148, "formation_energy_eV_per_atom": -1.428, "structure_is_from": "the Materials Project"}], "energy_above_that_mixture_meV_per_atom": 35}, "structure": {"cell": {"a": 6.355, "c": 6.947}, "sites": [["Tl", "1a", 0, 0, 0], ["Mn", "1d", "1/3", "2/3", 0.5], ["Cr", "1f", "2/3", "1/3", 0.5], ["Cl", "6l", 0.3771, 0.0199, 0.3018]], "relaxed_in": "r²SCAN+U+rVV10 (U = 1.7 eV on Mn and 1 eV on Cr)", "before_relaxation": {"source": "a calculated one from the Alexandria database", "space_group": "P312", "cell": {"a": 6.428, "c": 7.112}, "sites": [["Tl", "1a", 0, 0, 0], ["Mn", "1d", "1/3", "2/3", 0.5], ["Cr", "1f", "2/3", "1/3", 0.5], ["Cl", "6l", 0.381, 0.0193, 0.3069]]}}, "notes_on_the_results": {"notes": ["Another state ties with parallel spins, which are shown by convention.", "Through its 6 Cl, Tl shares corners with 6 Mn and 6 Cr. Through its 6 Cl, Mn shares edges with 3 Cr, and corners with 6 Tl. Through its 6 Cl, Cr shares edges with 3 Mn, and corners with 6 Tl.", "The magnetic order is undecided, since the lowest states are too close to rank with confidence.", "The gap depends on the order: in r²SCAN+U+rVV10 and on the same k-points, another state, with opposed spins and no net moment, has a gap that is 0.22 eV wider.", "Occupations of the d shells' natural orbitals, out of 1 for each spin, with U = 1 eV on Cr and 1.7 eV on Mn: Mn, majority 1.00 × 3, 0.99 × 2 and minority 0.10 × 2, 0.03 × 2, 0.02; Cr, majority 0.98 × 3, 0.37 × 2 and minority 0.25 × 2, 0.08 × 3.", "The band gap is indirect, from a point near k = (0.32, 0.32, 0.18) to a point near k = (0.33, 0.33, 0.39). At their nearest, the two edges' k-points lie 0.19 Å⁻¹ apart. Both edges of the gap belong to the majority spin. The least direct gap within one spin lies at a point near k = (0.34, 0.33, 0.28). Here k is in the reciprocal axes of the conventional cell."]}, "run_times": {"relaxation_and_ground_state": ["The learned potential PET-OMat, first guess at the structure, which DFT may not use (9 atoms): 9 s on 4 vCPUs (AMD EPYC).", "Our DFT code, r²SCAN+U+rVV10 single point, 5 runs (spin-polarised): from 11 s to 18 s (both of those: 9 atoms, 4×4×4 k-mesh, light settings) on 4 vCPUs (Intel Xeon), summing to 77 s.", "Our DFT code, r²SCAN+U+rVV10 single point, 5 runs (spin-polarised, light settings): from 8 s (18 atoms, 32 k-points) to 29 s (36 atoms, 16 k-points) on 16 vCPUs (Intel Xeon), summing to 76 s.", "Our DFT code, r²SCAN+U+rVV10 relaxation, 3 runs (spin-polarised): from 16 s (9 atoms, 192 k-points, 2 steps) to 20 s (9 atoms, 4×4×4 k-mesh, 7 steps) on 16 vCPUs (Intel Xeon), summing to 55 s.", "Our DFT code, r²SCAN+U+rVV10 single point with band energies, 3 runs (9 atoms, 192 k-points, spin-polarised): from 19 s (bands at 56 k-points) to 45 s (bands at 36 k-points) on 16 vCPUs, summing to 84 s.", "Our DFT code, r²SCAN+U+rVV10 single point with band energies (9 atoms, 3×3×3 k-mesh, bands at 18 k-points, spin-polarised): 14 s on 4 vCPUs (Intel Xeon).", "Our DFT code, r²SCAN+U+rVV10+SOC single point with band energies (9 atoms, 3×3×3 k-mesh, bands at 18 k-points): 12 s on 16 vCPUs (Intel Xeon).", "Together these used 67 vCPU-minutes."]}}